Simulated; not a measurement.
{"formula": "PaCo5P2", "space_group": "Immm", "property": "relaxed structure and formation energy", "method": {"name": "r²SCAN", "program": "dft", "known_error": "On compounds of Pa to Cm in our tests, with or without rVV10, it missed over 50 measured formation enthalpies by 0.07 to 0.08 eV per atom and 147 volumes by 2.2% on average. Its competing phases and elements may have used any of our builds. Put on one zero, their energies agreed within 0.13 meV per atom in nine of ten, but about one magnetic run in fifty ended in another state."}, "notes": ["A learned potential took the relaxation's first steps, and DFT finished it. No distortion of lower symmetry was looked for, except any that an order of spins or orbitals brings, so the crystal may be unstable against one.", "The values with spin–orbit coupling rest on a further run, with no atom moved and the spins started along c. All the others leave it out. With Pa to Cm we haven't tested the coupling's effect on the formation energy against measurement, and it can differ much between functionals and between programs.", "The hull is built from a list of measured and predicted phases of these elements, in the same method. Most of those were relaxed by a learned potential and then loosely by DFT, which in a few left the potential's cell as it was.", "In our tests the cohesive energies of 22 transition metals missed by 0.4 eV per atom on average, and a compound carries its elements' errors in proportion.", "In our tests the cohesive energies of Th to Cm missed by up to 1 eV per atom.", "The states at the Fermi level are averaged over about 0.1 eV.", "A label such as Co1 counts that element's sites, in the structure's order.", "Our list of phases has no other structure of this formula, so none was compared.", "Few compounds of Pa have been made, so a missing competing phase is likelier than usual.", "r²SCAN puts the magnetic metals Cr, Fe and Co too low in energy beside many of their compounds, so one that has been made can seem unstable, most of all where that element is among its competing phases. In our tests, the formation energies of CoSb, Co₂P, Zr₂Co, HfCo₂, FeGe, FeSi and Cr₃Si lay about 0.1 to 0.2 eV per atom above measured ones, but those of Pt's alloys with Cr or Fe (CrPt₃, FePt, FePt₃ and Fe₃Pt) lay about as far below.", "Protactinium has no stable isotope, so this crystal is radioactive.", "DFT can miss strong correlation in the 5f bands of protactinium, so the real states at the Fermi level may be quite different."], "caution": "Some of these results are doubtful; see the notes after them.", "values": {"formation_energy_eV_per_atom": -0.553, "energy_above_hull_meV_per_atom": 72, "cohesive_energy_eV_per_atom": 5.15, "band_gap_eV": 0.0, "states_at_fermi_level_per_eV_per_atom": 0.48, "unenhanced_sommerfeld_coefficient_mJ_per_K2_per_mol_of_atoms": 1.12, "density_g_per_cm3": 9.93, "volume_Å3_per_atom": 12.29, "magnetic_order": "ferrimagnetic", "kind_of_order_is_decided_in_this_method": false, "net_moment_μB_per_formula_unit": 0.87, "formation_energy_with_spin_orbit_eV_per_atom": -0.566, "band_gap_with_spin_orbit_eV": 0.0, "states_at_fermi_level_with_spin_orbit_per_eV_per_atom": 0.48, "dimensions_of_bonding": 3, "is_polar": false, "nearest_neighbours_Å": {"Co–P": 2.11, "Pa–P": 2.9}, "neighbours": {"Pa": "4 P at 2.90 Å, 14 Co (8 at 2.91, 2 at 3.12 and 4 at 3.33 Å) and 2 Pa at 3.59 Å [4 more P at 3.77 Å]", "Co1": "2 P at 2.11 Å (180° apart), 8 Co at 2.52 Å and 2 Pa at 3.12 Å", "Co2": "3 P (1 at 2.15 and 2 at 2.32 Å), 6 Co at 2.44 to 2.65 Å and 3 Pa (2 at 2.91 and 1 at 3.33 Å)", "P": "7 Co (1 at 2.11, 2 at 2.15 and 4 at 2.32 Å) and 2 Pa at 2.90 Å"}, "lowest_mixture_of_other_formulas": [{"formula": "PaCo2P2", "space_group": "P4/nmm", "share_of_atoms": 0.625, "formation_energy_eV_per_atom": -1.0, "structure_is_by_analogy": true}, {"formula": "Co", "share_of_atoms": 0.375}], "energy_above_that_mixture_meV_per_atom": 72}, "structure": {"cell": {"a": 3.589, "b": 6.246, "c": 8.77}, "sites": [["Pa", "2a", 0, 0, 0], ["Co", "2d", 0.5, 0, 0.5], ["Co", "8l", 0, 0.1951, 0.3539], ["P", "4j", 0.5, 0, 0.2593]], "relaxed_in": "r²SCAN", "before_relaxation": {"source": "a calculated one from the Open Quantum Materials Database", "space_group": "Immm", "cell": {"a": 3.595, "b": 6.29, "c": 8.825}, "sites": [["Pa", "2a", 0, 0, 0], ["Co", "2d", 0.5, 0, 0.5], ["Co", "8l", 0, 0.1952, 0.3542], ["P", "4j", 0.5, 0, 0.2587]]}}, "notes_on_the_results": {"notes": ["Through its 4 P, Pa shares edges with 2 Pa and 4 Co, and corners with 20 Co. Through its 2 P, Co1 shares corners with 4 Pa and 12 Co (Co–P–Co 69 to 118°). Through its 3 P, Co2 shares edges with 1 Pa and 3 Co, and corners with 4 Pa and 12 Co (Co–P–Co 69 to 138°).", "The formation energy is relative to tetragonal Pa, ferromagnetic fcc Co (lower in r²SCAN than its usual form) and black P (measured enthalpies usually start from red P or else from white P, which lies higher).", "The relaxed crystal is itself among the listed phases, one from OQMD.", "The magnetic order is undecided, since the lowest states are too close to rank with confidence. DFT often gives a metal weak moments that the real one lacks, so this one's may not be real."]}, "run_times": {"relaxation_and_ground_state": ["The learned potential PET-OMat, first guess at the structure, which DFT may not use (8 atoms): 9 s on 4 vCPUs (AMD EPYC).", "r²SCAN single point, 12 runs (8 atoms): from 10 s (128 k-points, spin-polarised) to 1.9 min (576 k-points, spin-polarised, light settings) on 4 vCPUs, summing to 10 min.", "r²SCAN single point, 16 runs (spin-polarised): from 8 s (16 atoms, 270 k-points, light settings) to 45 s (16 atoms, 288 k-points, light settings) on 16 vCPUs, summing to 6.5 min.", "r²SCAN relaxation, 3 runs (5 steps): from 9 s (8 atoms, 432 k-points, spin-polarised) to 38 s (16 atoms, 432 k-points, spin-polarised) on 16 vCPUs, summing to 59 s.", "r²SCAN single point with band energies (8 atoms, 864 k-points, bands at 354 k-points, spin-polarised): 33 s on 16 vCPUs (Intel Xeon).", "r²SCAN single point with density of states (8 atoms, 256 k-points, 2,048-point k-mesh for the density of states, spin-polarised): 21 s on 16 vCPUs (Intel Xeon).", "r²SCAN+SOC single point with density of states (8 atoms, 256 k-points, 2,048-point k-mesh for the density of states): 65 s on 16 vCPUs (AMD EPYC).", "Together these used 3.2 vCPU-hours."]}}